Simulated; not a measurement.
{"formula": "CsCeNiS3", "space_group": "Cmcm", "property": "refractive index and optical absorption", "method": {"name": "r²SCAN+rVV10 by independent particles, moved to HSE06's gap, without excitons, local fields, phonons or spin–orbit coupling", "program": "dft", "known_error": "We have no test on magnets, and in our tests on 54 other crystals with direct gaps over 1.2 eV, it missed the refractive index measured below the gap by 3% on average."}, "notes": ["HSE06 can open a false gap in a magnetic chalcogenide, pnictide or intermetallic compound of V, Cr, Fe, Co or Ni that is really a metal, or make a real gap far too wide: in one of our tests three times the measured one.", "The onsets share the error of HSE06's gap. In our tests on 44 magnetic insulators of 3d metals, HSE06 missed the measured gap, mostly an edge of absorption, by 0.7 eV on average, and was usually too wide.", "The remaining notes are on the crystal's structure and ground state.", "r²SCAN leaves the 4f electron of trivalent Ce at the Fermi level, which can make an insulator a metal. A partly filled 4f shell has several states in r²SCAN, and a calculation can end in one that is up to 0.1 eV per atom above the lowest.", "r²SCAN's large moments can open a gap in a chalcogenide or pnictide of Fe, Co or Ni that is really a metal, as FeSe is, though a real gap may also be over twice as wide.", "r²SCAN+rVV10 can choose the wrong magnetic order, or give one to a crystal that really has none."], "caution": "Some of these results are doubtful; see the notes after them.", "structure": {"cell": {"a": 4.032, "b": 14.799, "c": 10.557}, "sites": [["Cs", "4c", 0, 0.2627, 0.25], ["Ce", "4a", 0, 0, 0], ["Ni", "4c", 0, 0.5365, 0.25], ["S", "4c", 0, 0.9582, 0.25], ["S", "8f", 0, 0.3838, 0.5654]], "relaxed_in": "r²SCAN+rVV10", "starting_structure": "a calculated one from the Alexandria database"}, "values": {"refractive_index_at_long_wavelengths": 2.61, "electronic_permittivity": 6.79, "refractive_index_at_589_nm": 2.93, "refractive_index_at_589_nm_by_polarisation": {"along a": 3.3, "along b": 2.47, "along c": 3.14}, "birefringence_at_long_wavelengths": 0.607, "birefringence_at_589_nm": 0.764, "abbe_number": null, "onset_of_direct_absorption_at_1_per_μm_eV": 1.66, "onset_above_band_gap_eV": 0.09, "onset_of_direct_absorption_at_10_per_μm_eV": 1.91, "direct_absorption_at_589_nm_per_μm": 34, "efficiency_of_an_ideal_solar_cell_0.5_μm_thick_by_direct_absorption_percent": 27.4}, "ground_state": {"method": "r²SCAN+rVV10", "program": "dft", "energy_above_hull_meV_per_atom": 18, "magnetic_order": "antiferromagnetic", "kind_of_order_is_decided_in_this_method": false}, "notes_on_the_results": {"notes": ["Every transition is moved up by 1.08 eV, which makes the least direct gap 1.58 eV, as in HSE06. That is also its band gap, to within 0.02 eV.", "The transition across r²SCAN+rVV10's least direct gap is forbidden or nearly so: its Kane energy 2|p|²/m is under 0.01 eV. No transition at that point up to 3.0 eV higher has a mean Kane energy of 1 eV.", "Some polarisation reaches 1 per μm at 1.64 eV, and at 1.76 eV all of them do, a spread of 0.12 eV. By axis, it is first reached at 1.66 eV along a, 1.76 eV along b and 1.64 eV along c.", "Up to 9 eV, the mean ε₂, smoothed by 0.1 eV, has peaks of 8.0 at 2.1 eV, 4.8 at 3.1 eV, 5.6 at 5.1 eV and 5.6 at 8.0 eV.", "Light of 589 nm lies above the direct gap, so the index there is the real part of a complex one, which we haven't tested and which can change fast with the wavelength. The mean index doesn't rise from 656 nm to 486, where it is 3.76 and 2.41, so it has no Abbe number.", "Sunlight (AM1.5G) offers 26.8 mA/cm² above the band gap of 1.56 eV, of which a film 500 nm thick on a mirror, with no reflection at its front, absorbs 23.6. With only the radiative loss of a perfect absorber with that gap, a film's efficiency would be 27.4%. That is as uncertain as the absorption near the edge.", "The shift exceeds the gap that it corrects, so the strength of the absorption near the edge is uncertain. Where that absorption is strong, the index is uncertain too, even at long wavelengths. In a magnet one shift for all transitions is crude, and those within an ion's own shell, which colour many such crystals, are missing. r²SCAN+rVV10 misplaces the f levels of Ce, so the transitions from or to them are unreliable.", "The remaining notes are on the crystal's structure and ground state.", "Its Ce comes out tetravalent, with no moment, which is doubtful in a compound without N, O, F or Cl: in our tests Ce was trivalent in all 30 such compounds that had a gap and a measured structure, though most of their formulas ask for that. So the real crystal, if it exists, may have moments on Ce, and then a narrower gap or none, whatever the method's usual error."]}, "run_times": {"this_property": ["HSE06 single point with band energies (24 atoms, 12 k-points, bands at 7 k-points, spin-polarised): 15 min on 32 vCPUs (Intel Xeon).", "r²SCAN+rVV10 single point with independent-particle optics, 2 runs (24 atoms, 72 k-points, spin-polarised): 3.2 min (1 k-point for the optics, 105 empty bands) and 57 min (181 empty bands, k·p interpolation between the k-points) on 16 vCPUs.", "Together these used 24 vCPU-hours."]}}